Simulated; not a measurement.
{"formula": "RuPS", "space_group": "P2_1/c", "property": "point defect", "of": {"defect": "S vacancy"}, "method": {"name": "HSE06 supercell at one k-point, with the atoms held where r²SCAN left them after a search in PBEsol, and corrected for its size", "program": "VASP 6.6.1, with our DFT code for the band gap and the permittivities, and pydefect 0.10.1 for the correction", "known_error": "Seven anion vacancies' levels were 0.5 eV from measured ones on average."}, "notes": ["Charges from +2 to −2 were calculated, in a supercell of 72 atoms whose images lie 11.0 Å apart. There, at one mean-value k-point, away from Γ, VASP relaxed twelve defect structures with PBEsol, and then, with r²SCAN, the best at each charge that the defect held. A relaxation stops, often at its first step in the second functional, once it is predicted to gain under 4 meV more in the first or 8 meV in the second, and that gain is counted. One that runs out of steps may have up to 50 meV left. The size correction (after Kumagai and Oba) uses a static permittivity of 22 to 25 by axis."], "caution": "Some of these results are doubtful; see the notes after them.", "structure": {"cell": {"a": 5.747, "b": 5.772, "c": 5.812, "beta": 110.7}, "sites": [["Ru", "4e", 0.226, 0.0023, 0.2073], ["P", "4e", 0.3489, 0.1216, 0.6278], ["S", "4e", 0.1646, 0.6211, 0.309]], "relaxed_in": "r²SCAN", "starting_structure": "a calculated one from the Materials Project"}, "values": {"host_band_gap_eV": 1.24, "stable_charges": [2, 1, 0, -1, -2], "transition_levels": [{"charges": "+2/+1", "above_valence_band_eV": 0.26, "below_conduction_band_eV": 0.97}, {"charges": "+1/0", "above_valence_band_eV": 0.56, "below_conduction_band_eV": 0.68}, {"charges": "0/-1", "above_valence_band_eV": 0.86, "below_conduction_band_eV": 0.38}, {"charges": "-1/-2", "above_valence_band_eV": 0.9, "below_conduction_band_eV": 0.34}]}, "ground_state": {"method": "r²SCAN", "program": "our DFT code", "energy_above_hull_meV_per_atom": 92, "magnetic_order": "none"}, "notes_on_the_results": {"notes": ["VASP then ran HSE06 on five of the defect's structures and on the perfect cell, with the atoms held. Those are the states that were stable in r²SCAN or might become so, and the hybrid hasn't tested any other charge. The valence-band top is the perfect cell's highest level, moved by r²SCAN's step from its k-point to the true top, and the gap of 1.2 eV is HSE06's by our DFT code.", "As the Fermi level rises through the gap, the defect's charge goes from +2 to +1, then 0, then −1, then −2. (+2/+1) lies 0.26 eV above the valence-band top and 0.97 eV below the conduction-band bottom. (+1/0) lies 0.56 eV above the valence-band top and 0.68 eV below the conduction-band bottom. (0/−1) lies 0.86 eV above the valence-band top and 0.38 eV below the conduction-band bottom. (−1/−2) lies 0.90 eV above the valence-band top and 0.34 eV below the conduction-band bottom.", "Counting from the valence-band top, the study from r²SCAN's energies, in the same gap, has (+2/+1) at 0.42 eV; (+1/0) at 0.69 eV; (0/−1) at 0.95 eV; (−1/−2) at 0.99 eV.", "At a charge of 0, its nearest P (at first 2.23 Å away) moves about 0.2 Å outwards, and its 3 nearest Ru (at first 2.33 Å away) move about 0.1 Å outwards. At a charge of −1, with one unpaired electron and 59% of the atoms' spin on one P and two Ru, its nearest P (at first 2.23 Å away) moves about 0.05 Å inwards, and its 3 nearest Ru (at first 2.33 Å away) move about 0.1 Å outwards. At a charge of +1, with one unpaired electron and 64% of the atoms' spin on two Ru, its nearest P (at first 2.23 Å away) moves about 0.2 Å outwards, and its 3 nearest Ru (at first 2.33 Å away) move about 0.15 Å outwards. At a charge of −2, its nearest P (at first 2.23 Å away) moves about 0.35 Å inwards, and its 3 nearest Ru (at first 2.33 Å away) move about 0.1 Å outwards. At a charge of +2, its nearest P (at first 2.23 Å away) moves about 0.25 Å outwards, and its 3 nearest Ru (at first 2.33 Å away) move by 0.1 to 0.3 Å outwards.", "That near the valence-band top, and at so high a charge, (+2/+1) may not lie in the gap at all, given the error of the correction for the cell's size.", "In r²SCAN another spin lay about as low at a charge of 0. The hybrid wasn't run with that spin, so such a charge may be more stable than it seems here.", "The charge −1 is stable by only 0.02 eV, which is within this method's error, so it may not be stable at all.", "The remaining notes are on the crystal's structure and ground state.", "The crystal lies 92 meV per atom above another structure of this formula, one from our own calculations in space group P2_1/c too but with its atoms arranged differently.", "At its size, the gap in r²SCAN is typically 20 to 40% too narrow, by our tests, and can be under half the real one."]}, "run_times": {"this_property": ["Our DFT code, r²SCAN single point (12 atoms, 48 k-points): 8 s on 4 vCPUs (AMD EPYC).", "Our DFT code, HSE06 single point with band energies (12 atoms, 90 k-points, bands at 5 k-points): 2.1 min on 16 vCPUs (AMD EPYC).", "Our DFT code, r²SCAN single point with band energies (12 atoms, 96 k-points, bands at 4 k-points): 9 s on 4 vCPUs (AMD EPYC).", "Our DFT code, r²SCAN DFPT Γ-point phonons, permittivity and Born charges with their ground state (12 atoms, 150 k-points, further k-points of its own for the field's response): 54 s on 16 vCPUs (AMD EPYC).", "pydefect, finite-size charge corrections, 17 runs: 2 to 3 s each on 4 vCPUs, summing to 45 s.", "Its runs, timed or not, include those on the perfect crystal, and the semilocal search for the defect's structures."]}}